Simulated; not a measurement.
{"formula": "B0.927Ga0.073As", "space_group": "F-43m", "property": "random alloy", "of": {"alloy": "B1-xGaxAs", "x": 0.073}, "method": {"name": "r²SCAN on a special quasirandom cell of 110 atoms, at 0 K and without the entropy of mixing; the gap is HSE06's without spin–orbit coupling, self-consistent on one k-point, plus what a dense mesh adds in the end members, and with degenerate band edges averaged", "program": "The DFT code, and icet 4.0 for the arrangement", "known_error": "In our tests on 14 alloys of tetrahedral semiconductors, the gap (with spin–orbit coupling, where that was calculated) was on average 0.2 eV narrower than the measured one (mostly at low temperature)."}, "notes": ["In our tests two codes' mixing energies differed by up to 1.3 meV per atom, which here would be 0.04 eV in the interaction parameter.", "The cell holds only 4 Ga atoms, so it is a rough stand-in for a random alloy, above all for the bowing.", "The distances are means over each shared site's 4 nearest atoms.", "Coordinates of k are in the reciprocal axes of the conventional cell."], "values": {"band_gap_eV": 1.75, "band_gap_with_spin_orbit_eV": 1.67, "gap_type": "indirect", "valence_top_at": "Γ", "conduction_bottom_at": "near k = (0.78, 0, 0)", "bowing_at_this_x_eV": 1.42, "bowing_with_spin_orbit_eV": 1.51, "end_members_gaps_in_this_structure_eV": {"BAs": 1.83, "GaAs": 1.36}, "mixing_energy_meV_per_atom": 52.4, "interaction_parameter_eV_per_shared_site": 1.553, "formation_energy_eV_per_atom": -0.077, "density_g_per_cm3": 5.24, "volume_Å3_per_atom": 14.26, "volume_above_vegards_law_percent": 0.1, "mean_nearest_neighbour_distances_Å": {"B–As": 2.09, "Ga–As": 2.31}}, "structure": {"cell": {"a": 4.85}, "sites": [[{"B": 0.927, "Ga": 0.073}, "4a", 0, 0, 0], ["As", "4c", 0.25, 0.25, 0.25]], "relaxed_in": "r²SCAN", "starting_structure": "one between the relaxed BAs and GaAs, both begun in the structure of BAs, which is a measured one from the Crystallography Open Database"}, "ground_state": {"method": "r²SCAN", "program": "dft", "energy_above_hull_meV_per_atom": 70}, "notes_on_the_results": {"notes": ["The gap with spin–orbit coupling is HSE06's, less the 0.08 eV that the coupling takes from r²SCAN's gap in this cell.", "The bowing is of the gap from Γ to near k = (0.78, 0, 0), which is 1.83 eV in BAs and 2.06 in GaAs.", "Among measured and predicted phases the hull is of B6As (R-3m), As and GaAs (F-43m), and lies 18 meV per atom below the end members in this structure, from which the mixing energy is taken.", "The structure is the supercell's average, in BAs's symmetry, and the atoms lie up to 0.30 Å from its sites. A learned potential took the relaxation's first steps, and DFT finished it.", "The formation energy is relative to α-rhombohedral B, α-Ga and black As (not its usual form)."]}, "run_times": {"this_property": ["r²SCAN single point, 2 runs (2 atoms): 2 s (7×7×7 k-mesh, spin-polarised) and 3 s (11×11×11 k-mesh) on 4 vCPUs (AMD EPYC).", "r²SCAN relaxation (2 atoms, 7×7×7 k-mesh, 4 steps): 3 s on 4 vCPUs (Intel Xeon 6975P-C).", "r²SCAN single point with band energies, 2 runs (2 atoms, 7×7×7 k-mesh): 2 s (bands at 8 k-points) and 5 s (bands at 73 k-points) on 4 vCPUs (AMD EPYC).", "The learned potential PET-MAD, first guess at the structure, which DFT may not use (2 atoms): 17 s on 4 vCPUs (AMD EPYC).", "r²SCAN single point, 4 runs (2 atoms): from 6 s (6×6×6 k-mesh, spin-polarised) to 14 s (440 k-points) on 4 vCPUs (Intel Xeon), summing to 35 s.", "r²SCAN relaxation (2 atoms, 7×7×7 k-mesh, 4 steps): 5 s on 4 vCPUs (Intel Xeon).", "r²SCAN relaxation (110 atoms, 2×2×2 k-mesh, 4 steps): 1.8 min on 16 vCPUs (Intel Xeon).", "r²SCAN single point with band energies, 4 runs (2 atoms): from 5 s (8×8×8 k-mesh, bands at 96 k-points) to 7 s (55 k-points, bands at 4 k-points) on 4 vCPUs (Intel Xeon), summing to 25 s.", "r²SCAN single point with band energies (110 atoms, 1 k-point, bands at 16 k-points): 3.0 min on 16 vCPUs (Intel Xeon).", "The learned potential PET-MAD, relaxations of the shaken end members, with the choice of their supercell (110 atoms): 39 s on 4 vCPUs (Intel Xeon).", "HSE06 single point with band energies, 4 runs (2 atoms, bands at 4 k-points): from 4 s (55 k-points) to 13 s (7×7×7 k-mesh) on 16 vCPUs, summing to 33 s.", "icet and the learned potential PET-MAD, search for a special quasirandom structure, and its relaxation to start DFT from (110 atoms): 32 s on 4 vCPUs (Intel Xeon).", "r²SCAN+SOC single point with band energies, 2 runs (2 atoms, 55 k-points, bands at 4 k-points): 8 to 13 s each on 4 vCPUs (Intel Xeon).", "r²SCAN+SOC single point with band energies (110 atoms, 1 k-point, bands at 2 k-points): 58 s on 16 vCPUs (AMD EPYC).", "HSE06 single point with unfolded bands (110 atoms, 1 k-point, bands at 3 k-points): 48 min on 16 vCPUs (Intel Xeon).", "Together these used 15 vCPU-hours.", "Its runs, timed or not, include those on its pure end members."]}}